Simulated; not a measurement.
{"formula": "HgCl", "space_group": "I4/mmm", "property": "the gap and the moments in a hybrid functional", "method": {"name": "a hybrid functional, starting from the crystal as relaxed in r²SCAN+rVV10", "program": "dft", "settings": {"hybrid": "r2SCAN0"}, "run_in": "r²SCAN0", "as_run": ["The DFT code calculated the crystal as relaxed in r²SCAN+rVV10, with no atom moved, in r²SCAN0, which has 25% exact exchange at every range, with the rest of exchange and correlation from r²SCAN."], "in_general": "Bands and any moments are made self-consistent in the hybrid from the ground state's magnetic order, with atoms held and without spin–orbit coupling. The less a crystal screens, the more exact exchange it needs. In our tests against 125 nonmagnetic solids' measured gaps, HSE06 was mostly nearer where PBE0 gave under 5 eV, which averaged 0.5 too wide. PBE0 was nearer above. Beyond 6.5 eV both fell short. The DFT code gives the levels and the moments, and our own scripts find the band edges among them."}, "notes": ["The DFT code calculated the crystal as relaxed in r²SCAN+rVV10, with no atom moved, in r²SCAN0, which has 25% exact exchange at every range, with the rest of exchange and correlation from r²SCAN."], "values": {"band_gap_by_r²SCAN0_in_eV": 4.23}, "structure": {"cell": {"a": 4.411, "c": 11.014}, "sites": [["Hg", "4e", 0, 0, 0.1161], ["Cl", "4e", 0, 0, 0.3389]], "relaxed_in": "r²SCAN+rVV10", "starting_structure": "a measured one from the Crystallography Open Database"}, "notes_on_the_results": {"notes": ["Band gap (r²SCAN0): 4.23 eV, indirect, from the zone-boundary point k = (0.5, 0, 0.5) to a point near k = (0, 0, 0.67). The least direct gap is 4.84 eV, at a point near k = (0, 0, 0.85). r²SCAN+rVV10's own gap is 2.67 eV, and its least direct gap is 3.36 eV. Here k is in the reciprocal axes of the conventional cell."]}, "run_times": {"this_calculation": ["r²SCAN0 single point with band energies (4 atoms, 75 k-points, bands at 5 k-points): 12 s on 16 vCPUs (AMD EPYC)."]}}